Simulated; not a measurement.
{"formula": "Pd3Pb", "space_group": "Pm-3m", "property": "electric field gradients and quadrupole couplings", "method": {"name": "r²SCAN", "program": "our DFT code", "known_error": "In our tests on 74 crystals, 83 quadrupole couplings of various elements lay typically 10% from the measured ones, and within 25% four times in five, though small ones can be far off."}, "notes": ["The gradients are for atoms at rest. Vzz is the tensor's principal value of largest size. A coupling is the size of eQVzz/h, for the isotope's tabulated quadrupole moment Q (Stone, IAEA, INDC(NDS)-0833, 2021).", "Spin–orbit coupling is left out, which can move the gradients at and beside Pb. In our tests it moved some heavy elements' by next to nothing, and Bi's in Bi₂Se₃ by over half.", "The gradient at Pd is what is left of large parts that cancel. In our repeats of gradients over 0.3 × 10²¹ V/m² that passed our other checks, our DFT code's and VASP's sizes differed by over a quarter at 3 of 36 sites of Pd and 12 of 55 of Pt."], "values": {"sites": {"Pd": {"Vzz_1e21_V_per_m2": -8.14, "asymmetry": 0.0, "Vzz_axis": "along ⟨100⟩", "isotope": "105Pd", "quadrupole_coupling_size_MHz": 130, "highest_NQR_line_MHz": 39.0}, "Pb": {"Vzz_1e21_V_per_m2": 0.0}}}, "structure": {"cell": {"a": 4.071}, "sites": [["Pd", "3c", 0, 0.5, 0.5], ["Pb", "1a", 0, 0, 0]], "relaxed_in": "r²SCAN", "starting_structure": "a measured one from the Crystallography Open Database"}, "ground_state": {"method": "r²SCAN", "program": "our DFT code", "energy_above_hull_meV_per_atom": 0, "magnetic_order": "none"}, "notes_on_the_results": {"notes": ["Among the atoms of Pd, Vzz lies along 3 different directions.", "By Löwdin's projections, Pd's d orbitals hold 9.40 electrons, and dxy + dx²−y² − (dxz + dyz)/2 − dz² is −0.04, with z along the axis of Vzz. These counts move charge from anions to cations, so they compare only between sites with like neighbours, and to about 0.03 electron. A positive imbalance makes Vzz more positive, but uneven p orbitals, which aren't counted, often outweigh it."]}, "run_times": {"this_property": ["Our DFT code, r²SCAN single point with electric field gradients, 2 runs (4 atoms): 11 s (5,488 k-points) and 22 s (16,384 k-points) on 4 vCPUs (AMD EPYC).", "Our DFT code, r²SCAN single point (4 atoms, 3,456 k-points): 11 s on 4 vCPUs (AMD EPYC).", "Together these used 2.9 vCPU-minutes."]}}